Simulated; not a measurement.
{"formula": "Hf6RuAl2", "space_group": "P-62m", "property": "relaxed structure and formation energy", "method": {"name": "r²SCAN", "program": "dft", "known_error": "On alloys and other crystals with few anions or none in our tests, it missed measured formation enthalpies by 0.05 eV per atom and volumes by 1.5% on average. Its competing phases and elements may have used any of our builds. Put on one zero, their energies agreed within 0.13 meV per atom in nine of ten, but about one magnetic run in fifty ended in another state."}, "notes": ["A learned potential took the relaxation's first steps, and DFT finished it. No distortion of lower symmetry was looked for, except any that an order of spins or orbitals brings, so the crystal may be unstable against one.", "The values with spin–orbit coupling rest on a further run, with no atom moved. All the others leave it out.", "The hull is built from a list of measured and predicted phases of these elements, in the same method. Most of those were relaxed by a learned potential and then loosely by DFT, which in a few left the potential's cell as it was.", "In our tests the cohesive energies of 22 transition metals missed by 0.4 eV per atom on average, and a compound carries its elements' errors in proportion.", "The states at the Fermi level are averaged over about 0.1 eV.", "A label such as Hf1 counts that element's sites, in the structure's order.", "The formation energy is relative to hcp Hf, hcp Ru and fcc Al.", "Our list of phases has no other structure of this formula, so none was compared."], "values": {"formation_energy_eV_per_atom": -0.38, "energy_above_hull_meV_per_atom": 43, "cohesive_energy_eV_per_atom": 6.12, "band_gap_eV": 0.0, "states_at_fermi_level_per_eV_per_atom": 0.92, "unenhanced_sommerfeld_coefficient_mJ_per_K2_per_mol_of_atoms": 2.17, "density_g_per_cm3": 11.39, "volume_Å3_per_atom": 19.87, "magnetic_order": "none", "formation_energy_with_spin_orbit_eV_per_atom": -0.385, "band_gap_with_spin_orbit_eV": 0.0, "states_at_fermi_level_with_spin_orbit_per_eV_per_atom": 0.91, "dimensions_of_bonding": 3, "is_polar": false, "nearest_neighbours_Å": {"Hf–Ru": 2.65, "Hf–Al": 2.94}, "neighbours": {"Hf1": "4 Al at 2.94 Å, 1 Ru at 3.14 Å and 8 Hf (2 at 3.17, 4 at 3.22 and 2 at 3.27 Å)", "Hf2": "2 Ru at 2.65 Å (76° apart), 2 Al at 2.97 Å and 10 Hf at 3.17 to 3.61 Å", "Ru": "9 Hf (6 at 2.65 and 3 at 3.14 Å)", "Al": "9 Hf (6 at 2.94 and 3 at 2.97 Å) and 2 Al at 3.27 Å"}, "shortest_distances_of_other_pairs_Å": {"Ru–Ru": 3.27}, "lowest_mixture_of_other_formulas": [{"formula": "Hf4Al3", "space_group": "P6/mmm", "share_of_atoms": 0.518, "formation_energy_eV_per_atom": -0.446, "structure_is_from": "the Materials Project"}, {"formula": "Hf", "share_of_atoms": 0.259}, {"formula": "HfRu", "space_group": "Pm-3m", "share_of_atoms": 0.222, "formation_energy_eV_per_atom": -0.864, "structure_is_from": "the Materials Project"}], "energy_above_that_mixture_meV_per_atom": 43}, "structure": {"cell": {"a": 7.941, "c": 3.274}, "sites": [["Hf", "3f", 0.396, 0, 0], ["Hf", "3g", 0.7377, 0, 0.5], ["Ru", "1a", 0, 0, 0], ["Al", "2d", "1/3", "2/3", 0.5]], "relaxed_in": "r²SCAN", "before_relaxation": {"source": "a calculated one from the Alexandria database", "space_group": "P-62m", "cell": {"a": 7.97, "c": 3.271}, "sites": [["Hf", "3f", 0.3957, 0, 0], ["Hf", "3g", 0.7363, 0, 0.5], ["Ru", "1a", 0, 0, 0], ["Al", "2d", "1/3", "2/3", 0.5]]}}, "notes_on_the_results": {"notes": ["The relaxed crystal is itself among the listed phases, one built by analogy with a form of Hf₆FeAl₂.", "No lower state came from starting with parallel or opposed spins."]}, "run_times": {"relaxation_and_ground_state": ["The learned potential PET-MAD, first guess at the structure, which DFT may not use (9 atoms): 11 s on 4 vCPUs (AMD EPYC).", "r²SCAN single point, 15 runs (9 atoms): from 12 s (63 k-points, spin-polarised) to 61 s (275 k-points, spin-polarised, light settings) on 4 vCPUs (AMD EPYC), summing to 7.4 min.", "r²SCAN single point, 4 runs (spin-polarised, light settings): from 18 s (9 atoms, 275 k-points) to 48 s (18 atoms, 198 k-points) on 16 vCPUs (AMD EPYC), summing to 1.9 min.", "r²SCAN relaxation (9 atoms, 275 k-points, 5 steps): 36 s on 4 vCPUs (AMD EPYC).", "r²SCAN relaxation (9 atoms, 735 k-points, 4 steps): 16 s on 16 vCPUs (AMD EPYC).", "r²SCAN single point with band energies (9 atoms, 300 k-points, bands at 144 k-points): 10 s on 16 vCPUs (AMD EPYC).", "r²SCAN single point with density of states (9 atoms, 144 k-points, 1,152-point k-mesh for the density of states): 22 s on 4 vCPUs (AMD EPYC).", "r²SCAN+SOC single point with density of states (9 atoms, 144 k-points, 1,152-point k-mesh for the density of states): 33 s on 16 vCPUs (AMD EPYC).", "Together these used 80 vCPU-minutes."]}}